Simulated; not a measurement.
{"formula": "Mg2SiS4", "space_group": "Pnma", "property": "spin–orbit splittings at the band edges", "method": {"name": "r²SCAN with spin–orbit coupling", "program": "dft", "known_error": "In our tests on 11 semiconductors with no atom heavier than tellurium, r²SCAN's split-off energies were typically 5% under the measured ones (in Carrier and Wei, arXiv:cond-mat/0403409), while its gaps are usually too narrow, and its spin splittings have had only one test against measurement (Sakano et al., arXiv:1205.3005)."}, "notes": ["The bands, and so the gap, were made self-consistent with spin–orbit coupling, with no atom moved.", "The crystal has an inversion, which with time reversal keeps every level twofold, so no band's spins are split.", "The remaining notes are on the crystal's structure and ground state.", "The gap in r²SCAN is typically 20 to 30% too narrow, by our tests."], "structure": {"cell": {"a": 12.721, "b": 7.435, "c": 5.927}, "sites": [["Mg", "4a", 0, 0, 0], ["Mg", "4c", 0.2312, 0.25, 0.4926], ["Si", "4c", 0.4105, 0.25, 0.906], ["S", "4c", 0.065, 0.25, 0.7388], ["S", "4c", 0.4077, 0.25, 0.2612], ["S", "8d", 0.1662, 0.5243, 0.2533]], "relaxed_in": "r²SCAN", "starting_structure": "a calculated one from the Materials Project"}, "values": {"r²SCAN_gap_without_the_coupling_eV": 3.46, "r²SCAN_gap_with_the_coupling_eV": 3.45, "valence_top_at": "Γ", "conduction_bottom_at": "Γ", "valence_spin_splitting_meV": 0, "valence_spin_splitting_coefficient_α_eV_Å": 0, "conduction_spin_splitting_meV": 0, "conduction_spin_splitting_coefficient_α_eV_Å": 0}, "ground_state": {"method": "r²SCAN", "program": "dft", "energy_above_hull_meV_per_atom": 0, "magnetic_order": "none"}, "notes_on_the_results": {"notes": ["Without the coupling, neither edge is a threefold level that lies clear of the other bands, so no split-off energy is given."]}, "run_times": {"this_property": ["r²SCAN+SOC single point with band energies (28 atoms, 16 k-points, with a search for the band edges over many further k-points): 8.0 min on 16 vCPUs (AMD EPYC)."]}}